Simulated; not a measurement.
{"formula": "AmPt", "space_group": "Cmcm", "property": "Bader charges", "method": {"name": "r²SCAN, with Bader's analysis of the density", "program": "our DFT code", "known_error": "In our tests on over 100 crystals, our DFT code's and VASP's mean charges of an element differed by 0.01 e in the median, and by about 0.3 e at most, in perchlorates, where our DFT code's match a calculation with all the electrons."}, "notes": ["A Bader charge is not an oxidation state: in a salt it's usually smaller, and in an alloy it also counts how the atoms share the space.", "Our own script averages the atoms' charges, and gives any maximum of the density on a bond between two like atoms of a non-metal or metalloid to those atoms.", "Electrons between the atoms, as in an electride, count as an atom's unless the density has a maximum there.", "The values leave out spin–orbit coupling.", "The remaining notes are on the crystal's structure and ground state.", "Nearly all the compounds of Am from which the hull is built are copies of like elements' compounds, so a missing competing phase is likelier than usual.", "A partly filled 5f shell has several states in r²SCAN, and a calculation can end in one that is up to 0.1 eV per atom above the lowest, with another gap and another ranking of the magnetic orders. In our tests, r²SCAN's volumes for metals with moments on americium ran from 4 to 15% too large. In our tests against measurement, r²SCAN bound trivalent americium too weakly, by about 0.8 eV for each Am atom, and tetravalent by 0.4. So it can make americium divalent where it really isn't.", "The ground state's moments on americium are the spins alone, without the orbital moments that spin–orbit coupling brings. In trivalent americium, the usual kind, the orbital moment cancels the spin, so americium may really have no moment.", "DFT can miss strong correlation in the 5f bands of americium, so the real states at the Fermi level may be quite different.", "r²SCAN can give a metal moments that are too large, or that the real one lacks, and can choose the wrong order."], "structure": {"cell": {"a": 3.989, "b": 10.956, "c": 4.317}, "sites": [["Am", "4c", 0, 0.1404, 0.25], ["Pt", "4c", 0, 0.415, 0.25]], "relaxed_in": "r²SCAN", "starting_structure": "a guess, made by putting other elements into another crystal's structure, with its cell estimated from like compounds, by learned potentials and a fit to DFT's volumes"}, "values": {"mean_charges_e": {"Am": 1.26, "Pt": -1.26}, "mean_basin_volumes_Å3": {"Am": 21.4, "Pt": 25.7}}, "ground_state": {"method": "r²SCAN", "program": "our DFT code", "energy_above_hull_meV_per_atom": 0, "magnetic_order": "ferromagnetic"}, "run_times": {"this_property": ["Our DFT code, r²SCAN single point with Bader charges (4 atoms, 2,304 k-points, spin-polarised): 61 s on 16 vCPUs (Intel Xeon)."]}}